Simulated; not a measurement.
{"material": "amorphous Al₀.₈Y₀.₂O₁.₅ on Ge", "family": "amorphous insulators on silicon, germanium and other cubic channels", "design": {"channel": "Ge", "host": "Al", "guest": "Y", "share": 0.2, "nitrogen": 0}, "what": "one cell of amorphous Al₀.₈Y₀.₂O₁.₅", "formula": "Al37Y9O69", "method": "Quenched from the melt with the learned potential PET-MAD, which also gave the vibrations, and relaxed with its cell in r²SCAN (our DFT code). The gap with vibrations is from one snapshot, so its difference from the gap at rest is noisy. A gap is at Γ. It passes over one filled level for every 20 anions, and up to as many empty ones that are spread over fewer than ten atoms. Our DFT code is version 0.2.0, and VASP is version 6.6.1, in our patched build r10. PET-MAD gives forces in two ways, as the gradient of its energy and by a quicker direct prediction, which needn't agree with it. This cell was quenched with the gradient, and the glasses in the method's own check against measurements with the direct forces. The optical permittivity is from r²SCAN in VASP.", "check_against_measurements": {"summary": "This method failed its check, against internal photoemission from one group on 12 channels and photoemission from seven groups on silicon. Between channels, a change in the insulator's conduction edge over the channel's valence edge was 0.68 eV off (root mean square), where 0.5 was allowed and predicting no change gives 0.70. A change of insulator was 0.69 eV off for electrons, against 0.64, and 0.87 for holes, against 0.92. Without silica, both were about twice as far off as predicting no change. Against internal photoemission, the conduction edges of insulators other than silica lay 0.5 eV too low on silicon, on average, and 0.5 eV too high on germanium. Barriers for holes were 0.7 eV too high on average, and Al₂O₃'s and HfO₂'s on silicon 0.9 to 2.3 eV too high. Nine of the alloy channels weren't compared, SiGe among them. The channel's gap, which the barrier for electrons subtracts, is unchecked, as are the density, the permittivity and the bonds.", "properties": {}}, "caveats": ["By our own rule, a cell is partly crystallised if its cations' strongest Bragg peak is over half a perfect crystal's. Glassy ones have 0.15 to 0.4 of it, and some lie between.", "The hybrid's gaps of these glasses can miss those of real films by about 2 eV either way. Silica's is 9.9 eV against a measured 8.9 (Afanas'ev and Stesmans, 2000)."], "quench_ps": 13.8, "partly_crystallised": false, "density_g_cm3": 3.559, "optical_permittivity_zz": 3.006, "gap_ev": {"r2scan": 4.407, "hse06": 5.433, "dielectric_dependent_pbe0": 6.976, "dielectric_dependent_pbe0_with_vibrations": 6.705}, "cations": {"Al": {"anions_around": 4.378, "median_bond_angstrom": 1.786}, "Y": {"anions_around": 7.333, "median_bond_angstrom": 2.353}}, "largest_force_left_ev_angstrom": 0.025, "structure_from_learned_potential": {"lattice_angstrom": [[11.066, 0.0, 0.0], [0.0, 11.066, 0.0], [0.0, 0.0, 11.066]], "sites_fractional": [["O", 0.3622, 0.4169, 0.4953], ["Al", 0.4797, 0.7028, 0.6483], ["O", 0.5574, 0.1857, 0.4517], ["O", 0.5482, 0.4205, 0.8709], ["Al", 0.8984, 0.4555, 0.195], ["O", 0.5156, 0.665, 0.9447], ["Y", 0.7424, 0.2213, 0.0736], ["Y", 0.1656, 0.4195, 0.4629], ["Al", 0.5467, 0.0604, 0.0352], ["O", 0.9962, 0.2791, 0.6456], ["O", 0.7903, 0.2367, 0.5111], ["Al", 0.8485, 0.5431, 0.7737], ["O", 0.845, 0.1361, 0.2807], ["Al", 0.4703, 0.3177, 0.9625], ["O", 0.9798, 0.9545, 0.0957], ["Y", 0.7785, 0.9484, 0.2128], ["Al", 0.5377, 0.9773, 0.7183], ["Al", 0.0744, 0.3707, 0.7512], ["O", 0.2117, 0.3529, 0.107], ["Al", 0.3348, 0.8831, 0.0843], ["O", 0.5092, 0.6121, 0.5105], ["O", 0.2395, 0.0859, 0.7007], ["O", 0.4512, 0.7974, 0.1547], ["O", 0.1225, 0.6091, 0.1225], ["O", 0.9219, 0.8861, 0.3339], ["Al", 0.0023, 0.7806, 0.7616], ["O", 0.8042, 0.8464, 0.8415], ["O", 0.323, 0.1898, 0.4685], ["Al", 0.0196, 0.0088, 0.949], ["O", 0.6746, 0.0565, 0.7474], ["O", 0.2436, 0.6122, 0.5319], ["Al", 0.2499, 0.7758, 0.4868], ["O", 0.3689, 0.7369, 0.3753], ["O", 0.972, 0.4838, 0.5084], ["O", 0.987, 0.368, 0.2937], ["O", 0.1041, 0.7687, 0.4077], ["O", 0.1859, 0.4366, 0.6697], ["Al", 0.4852, 0.8249, 0.3097], ["Al", 0.3605, 0.1469, 0.7921], ["O", 0.6481, 0.8025, 0.2937], ["O", 0.5832, 0.3749, 0.5806], ["Al", 0.6565, 0.3154, 0.4477], ["Al", 0.9413, 0.3435, 0.9522], ["O", 0.5558, 0.3601, 0.3307], ["Al", 0.1193, 0.0247, 0.1552], ["Al", 0.3709, 0.5699, 0.4342], ["Y", 0.4474, 0.1874, 0.2748], ["O", 0.1431, 0.7244, 0.7175], ["O", 0.6063, 0.1121, 0.1806], ["O", 0.0818, 0.2815, 0.8832], ["O", 0.36, 0.5657, 0.0718], ["Al", 0.0624, 0.5767, 0.9707], ["O", 0.907, 0.0756, 0.8585], ["O", 0.3555, 0.805, 0.6101], ["Al", 0.3378, 0.6364, 0.9205], ["Al", 0.4372, 0.2902, 0.5494], ["O", 0.5794, 0.8308, 0.6836], ["O", 0.7195, 0.9905, 0.469], ["O", 0.9629, 0.8816, 0.6225], ["O", 0.753, 0.6596, 0.5027], ["Al", 0.5991, 0.4272, 0.1996], ["Al", 0.2389, 0.5007, 0.1576], ["O", 0.1492, 0.09, 0.0092], ["Al", 0.6014, 0.5689, 0.8555], ["Al", 0.303, 0.0538, 0.5467], ["O", 0.7486, 0.4477, 0.4442], ["O", 0.1984, 0.5602, 0.8856], ["O", 0.374, 0.633, 0.7599], ["O", 0.2718, 0.5102, 0.3115], ["Y", 0.6527, 0.2793, 0.7583], ["O", 0.46, 0.0177, 0.5854], ["Y", 0.2671, 0.871, 0.7751], ["O", 0.6016, 0.5872, 0.1854], ["Al", 0.1916, 0.2475, 0.9953], ["Al", 0.0272, 0.9058, 0.465], ["O", 0.4291, 0.0051, 0.8303], ["Y", 0.0483, 0.7665, 0.221], ["O", 0.9542, 0.4754, 0.048], ["O", 0.893, 0.6746, 0.7044], ["O", 0.9776, 0.4704, 0.8311], ["Al", 0.4868, 0.6554, 0.0981], ["O", 0.5686, 0.1914, 0.9423], ["Al", 0.8254, 0.7304, 0.9505], ["Al", 0.6442, 0.5325, 0.5615], ["O", 0.7856, 0.4326, 0.6786], ["Al", 0.7268, 0.6826, 0.2264], ["O", 0.7, 0.0042, 0.0075], ["Al", 0.7679, 0.9982, 0.8631], ["O", 0.7949, 0.3048, 0.9016], ["O", 0.9412, 0.238, 0.0812], ["O", 0.4528, 0.2324, 0.6999], ["O", 0.7559, 0.5929, 0.8992], ["Al", 0.9812, 0.2199, 0.2367], ["O", 0.474, 0.9783, 0.3483], ["O", 0.3315, 0.247, 0.9148], ["Al", 0.8351, 0.0999, 0.4395], ["O", 0.7967, 0.7597, 0.105], ["O", 0.1103, 0.1357, 0.2594], ["O", 0.9823, 0.7096, 0.9257], ["O", 0.7513, 0.394, 0.1705], ["Y", 0.7683, 0.809, 0.623], ["O", 0.2031, 0.8928, 0.1743], ["O", 0.8623, 0.5988, 0.2763], ["Al", 0.2268, 0.5893, 0.6991], ["O", 0.3049, 0.7944, 0.9545], ["O", 0.6149, 0.6072, 0.704], ["Al", 0.8573, 0.5641, 0.4358], ["O", 0.4009, 0.0278, 0.0834], ["O", 0.1931, 0.9431, 0.5102], ["O", 0.0765, 0.9213, 0.8284], ["Al", 0.8798, 0.3622, 0.5659], ["O", 0.9786, 0.0651, 0.4918], ["Y", 0.0281, 0.076, 0.6815], ["Al", 0.5652, 0.0292, 0.4662], ["O", 0.496, 0.3423, 0.1145]]}, "structure_after_r2scan": {"lattice_angstrom": [[10.954, -0.112, 0.005], [-0.112, 11.154, -0.05], [0.005, -0.05, 11.085]], "sites_fractional": [["O", 0.3598, 0.4153, 0.493], ["Al", 0.4797, 0.7023, 0.6482], ["O", 0.5588, 0.1856, 0.4488], ["O", 0.5478, 0.4197, 0.8702], ["Al", 0.9002, 0.4556, 0.1959], ["O", 0.5174, 0.6643, 0.9458], ["Y", 0.7443, 0.2205, 0.0748], ["Y", 0.1621, 0.422, 0.4609], ["Al", 0.5452, 0.0632, 0.0372], ["O", 0.9923, 0.2801, 0.6465], ["O", 0.7918, 0.2388, 0.5077], ["Al", 0.8491, 0.5432, 0.7759], ["O", 0.8514, 0.1364, 0.2803], ["Al", 0.4695, 0.3175, 0.963], ["O", 0.977, 0.9562, 0.0962], ["Y", 0.7824, 0.9475, 0.2145], ["Al", 0.5379, 0.9771, 0.7154], ["Al", 0.0737, 0.3717, 0.7514], ["O", 0.2066, 0.3554, 0.1038], ["Al", 0.3346, 0.88, 0.0847], ["O", 0.5091, 0.6108, 0.5116], ["O", 0.238, 0.0844, 0.6974], ["O", 0.4502, 0.7951, 0.1549], ["O", 0.1232, 0.6106, 0.1229], ["O", 0.9258, 0.8876, 0.3339], ["Al", 0.0033, 0.7803, 0.7625], ["O", 0.802, 0.8459, 0.8455], ["O", 0.3247, 0.1865, 0.4671], ["Al", 0.018, 0.0062, 0.9493], ["O", 0.6759, 0.0565, 0.7482], ["O", 0.2433, 0.6104, 0.5316], ["Al", 0.2492, 0.7723, 0.4869], ["O", 0.3697, 0.7341, 0.376], ["O", 0.9727, 0.4865, 0.512], ["O", 0.9913, 0.3709, 0.2938], ["O", 0.0998, 0.7636, 0.4108], ["O", 0.1854, 0.4375, 0.6688], ["Al", 0.4854, 0.824, 0.3095], ["Al", 0.3595, 0.146, 0.7907], ["O", 0.649, 0.801, 0.2947], ["O", 0.5823, 0.3748, 0.5793], ["Al", 0.6568, 0.3155, 0.4461], ["Al", 0.9418, 0.3453, 0.9524], ["O", 0.555, 0.3612, 0.3312], ["Al", 0.1203, 0.0248, 0.1543], ["Al", 0.3709, 0.5685, 0.4338], ["Y", 0.4445, 0.1888, 0.276], ["O", 0.1426, 0.7235, 0.7155], ["O", 0.6038, 0.119, 0.1811], ["O", 0.0805, 0.282, 0.881], ["O", 0.3587, 0.5666, 0.0705], ["Al", 0.0617, 0.579, 0.9712], ["O", 0.9068, 0.0736, 0.8602], ["O", 0.3555, 0.8028, 0.6105], ["Al", 0.3387, 0.6373, 0.9203], ["Al", 0.4345, 0.2917, 0.5491], ["O", 0.5793, 0.831, 0.6843], ["O", 0.7211, 0.9936, 0.464], ["O", 0.9634, 0.8815, 0.624], ["O", 0.7541, 0.6595, 0.5016], ["Al", 0.5978, 0.4265, 0.1997], ["Al", 0.2371, 0.5012, 0.1565], ["O", 0.1477, 0.0909, 0.0083], ["Al", 0.6004, 0.5683, 0.855], ["Al", 0.3045, 0.0521, 0.5446], ["O", 0.7501, 0.4484, 0.4466], ["O", 0.197, 0.5626, 0.8844], ["O", 0.3753, 0.6325, 0.7596], ["O", 0.2709, 0.51, 0.3102], ["Y", 0.6524, 0.2787, 0.7587], ["O", 0.4624, 0.0166, 0.5823], ["Y", 0.2681, 0.8703, 0.7749], ["O", 0.6018, 0.5857, 0.1864], ["Al", 0.1889, 0.2478, 0.9938], ["Al", 0.029, 0.9052, 0.4666], ["O", 0.4275, 0.0062, 0.8258], ["Y", 0.0477, 0.7645, 0.2229], ["O", 0.9533, 0.4769, 0.0484], ["O", 0.8918, 0.6744, 0.7063], ["O", 0.9778, 0.4708, 0.832], ["Al", 0.4883, 0.6545, 0.099], ["O", 0.5667, 0.1925, 0.9435], ["Al", 0.825, 0.731, 0.9525], ["Al", 0.6436, 0.5318, 0.5619], ["O", 0.7841, 0.4329, 0.6808], ["Al", 0.7284, 0.6818, 0.2298], ["O", 0.6969, 0.0052, 0.0095], ["Al", 0.7652, 0.9968, 0.8653], ["O", 0.7951, 0.3025, 0.9019], ["O", 0.9443, 0.243, 0.0818], ["O", 0.4513, 0.2322, 0.6981], ["O", 0.7559, 0.5923, 0.9006], ["Al", 0.9877, 0.2233, 0.235], ["O", 0.474, 0.9761, 0.3455], ["O", 0.33, 0.2454, 0.9136], ["Al", 0.8393, 0.1028, 0.4388], ["O", 0.7988, 0.7582, 0.1081], ["O", 0.1159, 0.1386, 0.2562], ["O", 0.9827, 0.7101, 0.9264], ["O", 0.7512, 0.3933, 0.1727], ["Y", 0.7687, 0.8055, 0.6255], ["O", 0.201, 0.8928, 0.1733], ["O", 0.8647, 0.5986, 0.2775], ["Al", 0.2254, 0.5894, 0.6995], ["O", 0.3056, 0.7937, 0.9531], ["O", 0.6163, 0.6084, 0.7042], ["Al", 0.8599, 0.5655, 0.4374], ["O", 0.3989, 0.0246, 0.0816], ["O", 0.1967, 0.9388, 0.5047], ["O", 0.0768, 0.9204, 0.8292], ["Al", 0.8784, 0.3646, 0.5672], ["O", 0.981, 0.0644, 0.4951], ["Y", 0.0259, 0.0777, 0.685], ["Al", 0.5666, 0.031, 0.4617], ["O", 0.4906, 0.3444, 0.1148]]}, "run_times": ["r²SCAN and HSE06 on the channel's crystal in our DFT code (8 atoms): 44 s on 16 vCPUs (Intel Xeon).", "melt and quench of the insulator on the channel with PET-MAD, 10 runs (254 atoms): 640 to 1,597 s each on 16 vCPUs (AMD EPYC, Intel Xeon).", "r²SCAN relaxation of the stack in our DFT code, 10 runs (254 atoms): 214 to 675 s each on 16 vCPUs (AMD EPYC).", "melt, quench and vibrations of the glass with PET-MAD, on its energy's gradient, 6 runs (115 atoms): 5,129 to 5,191 s each on 4 vCPUs (AMD EPYC).", "r²SCAN relaxation of the glass in our DFT code, 6 runs (115 atoms): 86 to 581 s each on 16 vCPUs (AMD EPYC, Intel Xeon).", "levels of the glass in our DFT code, once with HSE06 and twice with dielectric-dependent PBE0, 6 runs (115 atoms): 126 to 533 s each on 16 vCPUs (AMD EPYC, Intel Xeon)."]}